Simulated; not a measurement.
{"formula": "C10H10AuClN2S2", "space_group": "C2/c", "property": "Mössbauer parameters", "of": {"nucleus": "197Au"}, "method": {"name": "r²SCAN+rVV10", "program": "dft", "known_error": "Those of linear gold(I) were 11 to 38% too small, and those of square-planar gold(III) up to 1.9 mm/s off, most of all where the measured one is near zero."}, "notes": ["Spin–orbit coupling is left out, which can move the gradients at and beside Au. In our tests it moved some heavy elements' by next to nothing, and Bi's in Bi₂Se₃ by over half.", "The line was fitted to shifts from −1.47 to +2.45 mm/s, so one outside that range may be further off.", "The remaining notes are on the crystal's structure and ground state.", "In a crystal of molecules, the gap in r²SCAN+rVV10 was typically 35 to 45% narrower than by G₀W₀ in our tests."], "values": {"sites": {"Au": {"isomer_shift_mm_per_s": null, "quadrupole_splitting_mm_per_s": -6.86, "Vzz_1e21_V_per_m2": -63.1, "asymmetry": 0.39, "Vzz_axis": "towards a neighbouring S"}}}, "structure": {"cell": {"a": 10.021, "b": 10.643, "c": 11.61, "beta": 97.54}, "sites": [["N", "8f", 0.2135, 0.0669, 0.3977], ["H", "8f", 0.013, 0.3161, 0.8586], ["H", "8f", 0.1303, 0.0251, 0.3487], ["H", "8f", 0.1317, 0.0435, 0.5517], ["H", "8f", 0.1651, 0.3726, 0.3267], ["H", "8f", 0.1977, 0.4053, 0.7507], ["Au", "4c", 0.25, 0.25, 0], ["C", "8f", 0.0564, 0.3397, 0.4738], ["C", "8f", 0.0673, 0.3499, 0.5958], ["C", "8f", 0.1676, 0.3799, 0.4201], ["C", "8f", 0.1829, 0.3966, 0.6569], ["C", "8f", 0.2198, 0.0737, 0.514], ["S", "8f", 0.081, 0.2774, 0.1121], ["Cl", "4e", 0, 0.9157, 0.25]], "relaxed_in": "r²SCAN+rVV10", "starting_structure": "a measured one from the Crystallography Open Database"}, "ground_state": {"method": "r²SCAN+rVV10", "program": "dft", "energy_above_hull_meV_per_atom": 188, "magnetic_order": "none"}, "notes_on_the_results": {"notes": ["The parameters are for atoms at rest. Velocities are for the γ ray of 77.3 keV. The splitting has the sign of eQVzz, for the ground level's tabulated quadrupole moment Q of +547 mb (Stone, IAEA, INDC(NDS)-0833, 2021).", "At Au the isomer shift comes out as +3.68 mm/s.", "By Löwdin's projections in the DFT code, Au's d orbitals hold 9.67 electrons, and dxy + dx²−y² − (dxz + dyz)/2 − dz² is +0.26, with z along the axis of Vzz. These counts move charge from anions to cations, so they compare only between sites with like neighbours, and to about 0.03 electron. A positive imbalance makes Vzz more positive, but uneven p orbitals, which aren't counted, often outweigh it.", "The isomer shift is against a source in Pt, from the density at the nucleus by a straight line that is fitted to the measured shifts of 12 sites. It misses those by nearly a fifth of their range, so the shift isn't given as a value."]}, "run_times": {"this_property": ["r²SCAN+rVV10 single point with electric field gradients (52 atoms, 72 k-points): 65 s on 4 vCPUs (Intel Xeon).", "r²SCAN+rVV10 single point (52 atoms, 72 k-points): 23 s on 16 vCPUs (AMD EPYC).", "Together these used 10 vCPU-minutes."]}}